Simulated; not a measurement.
{"formula": "Nd2(HPO3)3·H2O", "space_group": "P2_1/c", "property": "relaxed structure and formation energy", "method": {"name": "r²SCAN", "program": "our DFT code", "known_error": "On compounds of trivalent lanthanides with 4f in the core in our tests, it missed measured volumes by 1.5% and five formation enthalpies by 0.1 eV per atom on average. Its competing phases and elements may have used any of our builds. Put on one zero, their energies agreed within 0.13 meV per atom in nine of ten, but about one magnetic run in fifty ended in another state."}, "notes": ["The hull is built from a list of measured and predicted phases of these elements, in the same method. Most of those were relaxed by a learned potential and then loosely by DFT, which in a few left the potential's cell as it was.", "The formation energy leaves out zero-point energy, which matters with so much hydrogen.", "A label such as Nd1 counts that element's sites, in the structure's order.", "Our list of phases has no other structure of this formula, so none was compared.", "Nd is calculated as trivalent, with its 4f electrons held in the core, so their moment and levels are left out. Its PAW file is pslibrary's, regenerated with an added f projector that was set by agreement with VASP.", "Holding 4f in the core leaves false steps in formation energy from one lanthanide to the next. In our tests against measurement, and relative to La₂O₃, the sesquioxides in plain r²SCAN are bound too weakly by 0.4 eV for each Pr, 0.25 for Nd and 0.1 for Sm, and too strongly by up to 0.1 for Tb to Er and 0.2 for Tm. Gd's and Lu's, with 4f in the valence, are 0.15 and 0.2 too weak on that scale. The steps are smaller in alloys. The energy above the hull mostly cancels these steps. A frozen 4f shell overstates the lanthanides' contraction. In our r²SCAN tests against measured cells, insulators' volumes were typically 2% too large with Pr or Nd and 1 to 2% too small with Dy to Tm, against 0.5% too large with Y, La or Lu.", "The gap in r²SCAN is usually too narrow, but the 4f levels that are left out, above all Pr's and Tb's, can really lie inside a wide gap, and make the real one narrower still."], "structure": {"cell": {"a": 9.568, "b": 8.003, "c": 13.513, "beta": 113.49}, "sites": [["Nd", "4e", 0.0906, 0.2119, 0.4622], ["Nd", "4e", 0.3162, 0.0799, 0.2675], ["H", "4e", 0.146, 0.7443, 0.3338], ["H", "4e", 0.2784, 0.0726, 0.8305], ["H", "4e", 0.3054, 0.729, 0.5207], ["H", "4e", 0.3613, 0.0319, 0.7517], ["H", "4e", 0.4983, 0.108, 0.0207], ["P", "4e", 0.045, 0.6156, 0.329], ["P", "4e", 0.268, 0.6957, 0.1003], ["P", "4e", 0.4449, 0.2502, 0.5547], ["O", "4e", 0.0574, 0.1702, 0.1141], ["O", "4e", 0.0614, 0.0878, 0.2902], ["O", "4e", 0.1395, 0.038, 0.8807], ["O", "4e", 0.1438, 0.5635, 0.045], ["O", "4e", 0.1918, 0.6707, 0.6437], ["O", "4e", 0.3352, 0.1896, 0.1057], ["O", "4e", 0.3453, 0.1181, 0.7978], ["O", "4e", 0.3424, 0.1543, 0.4528], ["O", "4e", 0.4129, 0.6185, 0.1815], ["O", "4e", 0.417, 0.6584, 0.8695]], "relaxed_in": "r²SCAN", "before_relaxation": {"source": "a calculated one from the Materials Project", "space_group": "P2_1/c", "cell": {"a": 9.732, "b": 8.044, "c": 13.601, "beta": 113.59}, "sites": [["Nd", "4e", 0.0912, 0.2111, 0.4639], ["Nd", "4e", 0.319, 0.0802, 0.2698], ["H", "4e", 0.1404, 0.7393, 0.328], ["H", "4e", 0.2612, 0.0702, 0.8216], ["H", "4e", 0.295, 0.7379, 0.5139], ["H", "4e", 0.3747, 0.0244, 0.7657], ["H", "4e", 0.4927, 0.1103, 0.0161], ["P", "4e", 0.0382, 0.6139, 0.325], ["P", "4e", 0.2678, 0.6946, 0.1001], ["P", "4e", 0.4421, 0.2498, 0.554], ["O", "4e", 0.0587, 0.1746, 0.1163], ["O", "4e", 0.0698, 0.0851, 0.2936], ["O", "4e", 0.1305, 0.0418, 0.8759], ["O", "4e", 0.1443, 0.5587, 0.0522], ["O", "4e", 0.1951, 0.6676, 0.643], ["O", "4e", 0.3349, 0.1855, 0.1053], ["O", "4e", 0.3388, 0.1151, 0.7985], ["O", "4e", 0.3386, 0.1491, 0.4545], ["O", "4e", 0.4169, 0.6253, 0.1796], ["O", "4e", 0.419, 0.6605, 0.87]]}}, "values": {"formation_energy_eV_per_atom": -2.253, "energy_above_hull_meV_per_atom": 27, "band_gap_eV": 6.29, "gap_is_direct": false, "least_direct_gap_eV": 6.31, "density_g_per_cm3": 3.82, "volume_Å3_per_atom": 11.86, "magnetic_order_without_4f_moments": "none", "dimensions_of_bonding": 3, "is_polar": false, "nearest_neighbours_Å": {"H–O": 0.98, "H–P": 1.39, "P–O": 1.5, "Nd–O": 2.33}, "neighbours": {"Nd1 and Nd2": "8 O at 2.33 to 2.67 Å", "H1, H3 and H5": "1 P at 1.39 to 1.40 Å", "H2 and H4": "1 O at 0.98 Å, facing 1 O at 1.72 to 1.74 Å (O–H···O 166 to 173°)", "P1, P2 and P3": "1 H at 1.39 to 1.40 Å and 3 O at 1.50 to 1.54 Å", "O1, O2, O4, O5, O6 and O8": "1 P at 1.53 to 1.54 Å and 2 Nd at 2.39 to 2.67 Å", "O3, O9 and O10": "1 P at 1.50 to 1.52 Å and 1 Nd at 2.33 to 2.42 Å", "O7": "2 H at 0.98 Å (109° apart) and 1 Nd at 2.45 Å"}, "lowest_mixture_of_other_formulas": [{"formula": "NdPO4", "space_group": "P2_1/c", "share_of_atoms": 0.6, "formation_energy_eV_per_atom": -3.257, "structure_is_from": "the Materials Project"}, {"formula": "(H3PO4)2·H2O", "space_group": "P2_1/c", "share_of_atoms": 0.211, "formation_energy_eV_per_atom": -1.527, "structure_is_from": "the Materials Project"}, {"formula": "PH3", "space_group": "Pnma", "share_of_atoms": 0.111, "formation_energy_eV_per_atom": -0.032, "structure_is_from": "our own calculations"}, {"formula": "H2", "share_of_atoms": 0.078}], "energy_above_that_mixture_meV_per_atom": 27}, "measured": ["Measured at an unlisted temperature: a = 9.581 Å, b = 7.980 Å, c = 13.454 Å and β = 113.39° (Foulon et al., Acta Crystallographica C, 1993; COD 2002026). The relaxed volume is 0.5% larger. In the measured cell, the relaxed fractional coordinates put every atom but H within 0.05 Å of its measured place, and every H within 0.61 Å. A measured place of H is often rough, above all where it was found with X-rays, which hardly see H and put it too near the atom that it is bonded to.", "Measured: volume 11.80 Å³/atom (diffraction)."], "notes_on_the_results": {"notes": ["DFT reaches this structure both by itself and after a learned potential has taken the relaxation's first steps. No distortion of lower symmetry was looked for, except any that an order of spins or orbitals brings, so the crystal may be unstable against one.", "Through its 8 O, Nd1 shares edges with 3 Nd and 2 P, and corners with 1 Nd and 4 P. Through its 8 O, Nd2 shares edges with 2 Nd and 1 P, and corners with 1 Nd and 5 P. Through its 3 O, each P shares an edge with 1 Nd, and corners with 3 Nd.", "The formation energy is relative to double hcp Nd, H₂ molecules, black P (measured enthalpies usually start from red P or else from white P, which lies higher) and O₂ molecules.", "The relaxed crystal is itself among the listed phases, one from the Materials Project, and the Materials Project or the COD lists a sample in its space group.", "No moments survive from a start with parallel spins.", "The band gap is indirect, from a point near k = (0.5, 0.39, 0) to the zone-boundary point k = (0.5, 0, 0). The least direct gap lies at the zone-boundary point k = (0.5, 0, 0). Here k is in the reciprocal axes of the conventional cell."]}, "run_times": {"relaxation_and_ground_state": ["The learned potential PET-OMat, first guess at the structure, which DFT may not use (80 atoms): 22 s on 4 vCPUs (AMD EPYC).", "Our DFT code, r²SCAN single point, 3 runs (80 atoms): from 14 s (40 k-points) to 34 s (12 k-points, spin-polarised) on 16 vCPUs, summing to 63 s.", "Our DFT code, r²SCAN relaxation, 2 runs (80 atoms): 25 s (8 k-points, 7 steps) and 32 s (12 k-points, 9 steps) on 16 vCPUs.", "Our DFT code, r²SCAN single point with band energies, 3 runs (80 atoms, 12 k-points): from 25 s (bands at 23 k-points) to 52 s (bands at 44 k-points) on 16 vCPUs, summing to 1.7 min.", "Together these used 61 vCPU-minutes."]}}